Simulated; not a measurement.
{"title": "On α-PdCl₂(110), one Pd atom takes 1 CH₃CN", "sort": "ligand addition", "process": "A model of a step in thermal atomic layer etching. Materials and reagents are varied systematically, so this pair needn't be a known or workable etch.", "surface": "α-PdCl₂(110). The reacting atom is one of the top Pd atoms, chosen for its low coordination. It starts with 4 Cl as neighbours, of which no Cl is terminal.", "notation": "Each energy is that of its equation's right side less the left, so it's negative where energy is released. What isn't in square brackets is a gas.", "series": [{"series": "On chlorides, heavier halides and chlorinated surfaces, a metal atom takes 1 CH₃CN", "what_changes": "the surface", "here": "α-PdCl₂(110)"}, {"series": "On α-PdCl₂(110), one Pd atom takes 1 of a neutral base", "what_changes": "the ligand", "here": "CH₃CN"}, {"series": "On α-PdCl₂(110), one Pd atom takes one CH₃CN after another", "what_changes": "their number", "here": 1}], "method": {"slab": "The slab was cut from the crystal, at r²SCAN+rVV10's lattice, as a stoichiometric and nonpolar one whose ending the learned potential PET-MAD chose. Both its sides were relaxed in r²SCAN+rVV10 before its lowest atoms were held. For this record DFT relaxed all but the 20 held atoms of the slab's 72 (Pd₂₄Cl₄₈), in a periodic cell of 13.30 by 13.30 Å at 61° (1.55 nm²) that is 30 Å high.", "dft": "Plane-wave PAW DFT in our DFT code, with a cutoff of 570 eV (around which the plane waves fade out), a 2×2 mesh of k-points shifted from Γ by 0.5 and 0.5 of a step, Gaussian smearing of 0.02 eV and a dipole correction. Each gas is one molecule in a box, at the same cutoff. Structures were converged on r²SCAN+rVV10's own forces, to 0.03 eV/Å unless a doubt says otherwise, by our optimiser, in which a learned potential only chooses the next point. Each energy is then a single point with a search for lower electronic states, magnetic ones included. The values in HSE06-D3(BJ), rev-vdW-DF2 and RPBE are such single points on r²SCAN+rVV10's structures, and not those methods' own minima or saddles. RPBE has no dispersion term, so can put a state that dispersion binds, as it does a large adsorbed molecule, far too high.", "search": "Each changed surface was searched with the potential PET-MAD-S 1.6, learned from r²SCAN without spin, with D3(BJ) added, in 144 to 624 relaxations from random starts, short hot dynamics, ligands placed anew and hops of anions. Only forms in which every ligand is whole and bonded to the reacting atom, and no other metal atom has moved by over 1.6 Å, were counted. Those counts include a deeper search, from new starts and with more moves of anions, for the surface without its Pd atom and 2 Cl. The vacancy was also searched without the limit on moves. Molecules' shapes and spins were searched with the learned potential OrbMol-v2. DFT relaxed the lowest one or few of each, and its own lowest is given. A lower form may exist.", "crystal": "The bulk crystal is PdCl₂ in the space group Pnnm, relaxed in r²SCAN+rVV10, with a 6×2×6 mesh of k-points."}, "known_errors": ["This sort of step hasn't been checked against measurements on surfaces.", "A search with twice the effort and another seed led DFT to a form of one of the changed surfaces over 0.1 eV lower in 11 of 46 repeated cases (by up to 1.33 eV). Those repeats were made without any deeper search. On halides, slabs with 1.5 to 2.1 times the atoms changed 12 cases' energies by 0.076 eV on average (2.1% of their mean size), and by at most 0.22. VASP, on the same structures and where it found the same total moments, changed 26 cases' energies by 0.035 eV on average (1.3% of their mean size), and by at most 0.18. A finer k-mesh changed 24 cases' energies by 0.007 eV on average (0.2% of their mean size), and by at most 0.08.", "With two or more ligands on the atom, one search alone can miss a far lower form. ", "Molecules and crystals passed our check of the changes between like cases, against measured or tabulated enthalpies, which include the vibrations that these energies lack. r²SCAN+rVV10's mean errors, with their shares of the enthalpies' mean size, were 0.17 eV (5%) for 19 sublimations of halides, 0.10 eV (9%) for 13 gaseous dimers and adducts, 0.31 eV (33%) for 9 gas reactions that each exchange two to four F for Cl (half of it from InF₃ alone) and 0.33 eV (35%) for 4 reactions that form gaseous acetylacetonates. In the first two groups its values mostly lie above the enthalpies. On r²SCAN+rVV10's structures the four shares were 4, 8, 50 and 52% in HSE06-D3(BJ); 11, 10, 39 and 46% in rev-vdW-DF2; 43, 42, 41 and 53% in RPBE; 4, 5, 35 and 24% in ωB97M-V.", "Energies are electronic ones, extrapolated to no smearing, with no zero-point, thermal or entropy terms and no spin–orbit coupling. They hold for this slab and coverage, and the slab's size wasn't varied for this case.", "These are differences between minima. No barrier was calculated, nor any decomposition of the ligands, and each gas is the one written molecule, though some would condense or form larger ones."], "values": [{"quantity": "energy to take up the last ligand", "definition": "[the starting surface] + CH₃CN → [the surface with 1 CH₃CN on its Pd atom]", "eV": {"r²SCAN+rVV10": -0.07, "HSE06-D3(BJ)": -0.01, "rev-vdW-DF2": -0.12, "RPBE": 0.01}, "agreement": "The 3 methods with dispersion agree on the sign, and span 0.11 eV."}, {"quantity": "energy for the atom to leave with its ligands", "definition": "[the surface with 1 CH₃CN on its Pd atom] → [the surface without its Pd atom and 2 Cl] + PdCl₂(CH₃CN)", "eV": {"r²SCAN+rVV10": 3.97, "HSE06-D3(BJ)": 4.26, "rev-vdW-DF2": 3.4, "RPBE": 1.34}, "agreement": "The 3 methods with dispersion agree on the sign, and span 0.86 eV, or 22% of r²SCAN+rVV10's value. RPBE, without dispersion, has the same sign as r²SCAN+rVV10."}, {"quantity": "energy for the atom to leave as its plain halide", "definition": "[the starting surface] → [the surface without its Pd atom and 2 Cl] + PdCl₂", "eV": {"r²SCAN+rVV10": 5.25, "HSE06-D3(BJ)": 5.58, "rev-vdW-DF2": 4.62, "RPBE": 2.37}, "agreement": "The 3 methods with dispersion agree on the sign, and span 0.96 eV, or 18% of r²SCAN+rVV10's value. RPBE, without dispersion, has the same sign as r²SCAN+rVV10."}, {"quantity": "energy of the whole removal from this site", "definition": "[the starting surface] + CH₃CN → [the surface without its Pd atom and 2 Cl] + PdCl₂(CH₃CN)", "eV": {"r²SCAN+rVV10": 3.9, "HSE06-D3(BJ)": 4.25, "rev-vdW-DF2": 3.28, "RPBE": 1.35}, "agreement": "The 3 methods with dispersion agree on the sign, and span 0.97 eV, or 25% of r²SCAN+rVV10's value. RPBE, without dispersion, has the same sign as r²SCAN+rVV10."}, {"quantity": "energy of the vacancy's healing", "definition": "[the surface without its Pd atom and 2 Cl] → [the surface without its Pd atom and 2 Cl, with its other metal atoms free to change sites]", "eV": {"r²SCAN+rVV10": -1.26, "HSE06-D3(BJ)": -1.17, "rev-vdW-DF2": -1.23, "RPBE": -1.37}, "agreement": "The 3 methods with dispersion agree on the sign, and span 0.09 eV, or 7% of r²SCAN+rVV10's value. RPBE, without dispersion, has the same sign as r²SCAN+rVV10."}, {"quantity": "energy of the whole removal from the bulk crystal", "definition": "[one Pd atom's share of the bulk crystal] + CH₃CN → PdCl₂(CH₃CN)", "eV": {"r²SCAN+rVV10": 1.6, "HSE06-D3(BJ)": 1.7, "rev-vdW-DF2": 1.35, "RPBE": 0.46}, "agreement": "The 3 methods with dispersion agree on the sign, and span 0.35 eV, or 22% of r²SCAN+rVV10's value. RPBE, without dispersion, has the same sign as r²SCAN+rVV10."}], "notes": ["In the search for the surface with 1 CH₃CN on its Pd atom, the learned potential met a form 0.37 eV below its own lowest, in which a ligand was no longer bonded to the reacting atom, and which DFT didn't calculate. That form was passed over, so the state may be metastable.", "For PdCl₂, a form whose total moment is 2 μB smaller lies only 0.21 eV higher in r²SCAN+rVV10. The other methods didn't calculate it.", "The energies of leaving and removal are to the vacancy at the atom's own site. Adding the energy of healing gives them once its neighbours have moved."], "states": {"about": "All of these are r²SCAN+rVV10's, unless a key names another method. An atom's number is its place in the cell, and a bonded neighbour is any atom within about 1.3 times the sum of the covalent radii. Atoms' moments are Hirshfeld's. A slab's gap and edges are those of the whole thin slab at its k-points, surface states and underside included, so they aren't the material's own. Those points omit Γ, so they can overstate even the slab's gap, and serve only to compare states. Where a molecule has no bound empty level, its LUMO is a state of its box. The dipole is the whole cell's, and is positive where its positive end is on top. Numbers differ from state to state. Positions are those of the reacting atom, its ligands and their bonded neighbours, or of the atoms around a vacancy, with the vacuum along +z.", "each": [{"state": "the starting surface", "formula": "Pd₂₄Cl₄₈", "bonded_neighbours_Å": {"Pd15": "Cl58 2.31, Cl59 2.31, Cl60 2.31, Cl69 2.31"}, "bonds_that_tie_it_to_the_surface_Å": {"Pd15": [2.31, 2.31, 2.31, 2.31]}, "bader_charges_e": {"Pd15": 0.69}, "gap_eV": {"r²SCAN+rVV10": 1.17, "HSE06-D3(BJ)": 2.55}, "band_edges_from_the_vacuum_eV": {"r²SCAN+rVV10": {"highest_filled": -6.67, "lowest_empty": -5.5}, "HSE06-D3(BJ)": {"highest_filled": -7.51, "lowest_empty": -4.96}}, "dipole_e_Å": 0.0, "positions_Å": "Pd15 13.48 4.01 14.07; Cl58 12.97 1.76 14.23; Cl59 11.26 4.66 14.22; Cl60 13.98 6.27 14.00; Cl69 15.70 3.36 14.00"}, {"state": "the surface with 1 CH₃CN on its Pd atom", "formula": "Pd₂₄C₂H₃NCl₄₈", "other_starts_relaxed_by_dft_lie_higher_by_eV": [0.06], "bonded_neighbours_Å": {"Pd15": "N73 1.98, Cl58 2.30, Cl59 2.33, Cl69 2.33"}, "bonds_that_tie_it_to_the_surface_Å": {"Pd15": [2.3, 2.33, 2.33]}, "ligands'_bonds_to_metal_atoms_Å": ["CH₃CN: N73–Pd15 1.98"], "rise_from_its_starting_place_Å": 1.1, "bader_charges_e": {"Pd15": 0.8, "N73": -1.31, "sum over the ligands": 0.12}, "gap_eV": {"r²SCAN+rVV10": 0.92, "HSE06-D3(BJ)": 2.23}, "band_edges_from_the_vacuum_eV": {"r²SCAN+rVV10": {"highest_filled": -5.73, "lowest_empty": -4.81}, "HSE06-D3(BJ)": {"highest_filled": -6.47, "lowest_empty": -4.24}}, "dipole_e_Å": 0.67, "positions_Å": "Pd15 13.60 3.84 15.16; Cl58 13.00 1.80 14.27; Cl59 11.43 4.64 14.93; Cl69 15.81 3.17 14.82; N73 14.20 5.43 16.17; C74 14.58 6.46 16.50; C75 15.03 7.78 16.83; H76 14.73 8.45 16.02; H77 16.12 7.80 16.91; H78 14.60 8.12 17.77"}, {"state": "CH₃CN", "formula": "C₂H₃N", "bader_charges_e": {"N1": -1.26}}, {"state": "the surface without its Pd atom and 2 Cl", "formula": "Pd₂₃Cl₄₆", "other_starts_relaxed_by_dft_lie_higher_by_eV": [0.06, 0.14, 0.23, 0.41], "bonded_neighbours_Å": {"Cl57": "Pd16 2.24", "Cl66": "Pd21 2.24", "Pd16": "Cl57 2.24, Cl60 2.31, Cl59 2.38, Cl41 2.42", "Pd21": "Cl66 2.24, Cl65 2.31, Cl62 2.38, Cl40 2.42"}, "gap_eV": {"r²SCAN+rVV10": 0.56, "HSE06-D3(BJ)": 1.68}, "dipole_e_Å": -0.51, "positions_Å": "Pd16 12.09 7.14 13.87; Pd21 15.55 1.28 13.87; Cl57 14.22 6.67 14.40; Cl66 16.16 3.37 14.40"}, {"state": "PdCl₂(CH₃CN)", "formula": "PdC₂H₃NCl₂", "other_starts_relaxed_by_dft_lie_higher_by_eV": [0.13, 0.49], "bonded_neighbours_Å": {"Pd1": "N4 1.97, Cl2 2.20, Cl3 2.22"}, "bader_charges_e": {"Pd1": 0.73, "Cl2": -0.44, "Cl3": -0.36, "N4": -1.31}, "homo_lumo_gap_eV": {"r²SCAN+rVV10": 1.5, "HSE06-D3(BJ)": 2.76}, "positions_Å": "Pd1 9.54 8.17 8.75; Cl2 10.92 6.57 9.36; Cl3 7.76 6.86 8.55; N4 8.45 9.73 8.22; C5 7.73 10.56 7.90; C6 6.81 11.60 7.49; H7 7.37 12.50 7.24; H8 6.12 11.82 8.31; H9 6.24 11.27 6.63"}, {"state": "PdCl₂", "formula": "PdCl₂", "other_starts_relaxed_by_dft_lie_higher_by_eV": [0.21], "bonded_neighbours_Å": {"Pd1": "Cl2 2.18, Cl3 2.18"}, "bader_charges_e": {"Pd1": 0.68, "Cl3": -0.34}, "moments_muB": {"molecule": 2.0, "Pd1": 1.11, "Cl2": 0.44, "Cl3": 0.44}}, {"state": "the surface without its Pd atom and 2 Cl, with its other metal atoms free to change sites", "formula": "Pd₂₃Cl₄₆", "other_starts_relaxed_by_dft_lie_higher_by_eV": [0.2], "bonded_neighbours_Å": {"Pd7": "Cl54 2.34, Cl42 2.34, Cl66 2.35, Cl57 2.35", "Cl66": "Pd21 2.31, Pd7 2.35", "Cl57": "Pd16 2.31, Pd7 2.35", "Pd21": "Cl66 2.31, Cl40 2.32, Cl62 2.32, Cl65 2.35", "Pd16": "Cl57 2.31, Cl41 2.32, Cl59 2.32, Cl60 2.35"}, "gap_eV": {"r²SCAN+rVV10": 1.15, "HSE06-D3(BJ)": 2.52}, "dipole_e_Å": -0.06}]}, "run_times": ["r²SCAN+rVV10 relaxation in our DFT code, with the learned potential PET-MAD choosing the steps, 10 runs (69 to 78 atoms): 73 to 255 s each on 16 vCPUs (AMD EPYC, Intel Xeon).", "r²SCAN+rVV10 single point in our DFT code, with a search for lower electronic states, 10 runs (69 to 78 atoms): 281 to 884 s each on 16 vCPUs (AMD EPYC, Intel Xeon).", "search for low forms with the learned potential PET-MAD and D3(BJ), 5 runs (69 to 78 atoms): 975 to 2,567 s each on 16 vCPUs (AMD EPYC, Intel Xeon).", "search for low forms with the learned potential PET-MAD and D3(BJ) (72 atoms): 935 s on 32 vCPUs (AMD EPYC).", "rev-vdW-DF2 single point in our DFT code, with a search for lower electronic states, 4 runs (69 to 78 atoms): 170 to 365 s each on 16 vCPUs (AMD EPYC).", "RPBE single point in our DFT code, with a search for lower electronic states, 4 runs (69 to 78 atoms): 154 to 330 s each on 16 vCPUs (AMD EPYC, Intel Xeon 6975P-C).", "HSE06-D3(BJ) single point in our DFT code, with a search for lower electronic states, 2 runs (69 to 72 atoms): 30 to 31 s each on one H200.", "HSE06-D3(BJ) single point in our DFT code, with a search for lower electronic states, 2 runs (69 to 78 atoms): 39 to 82 s each on one H100.", "search for a molecule's low forms with the learned potential OrbMol-v2, 3 runs (3 to 9 atoms): 13 to 22 s each on 8 vCPUs (AMD EPYC, Intel Xeon).", "r²SCAN+rVV10 relaxation of a molecule in our DFT code, with the learned potential OrbMol-v2 choosing the steps, 6 runs (3 to 9 atoms): 16 to 549 s each on 16 vCPUs (AMD EPYC, Intel Xeon).", "r²SCAN+rVV10 single point of a molecule in our DFT code, with a search for lower electronic states, 5 runs (3 to 9 atoms): 62 to 332 s each on 8 vCPUs (AMD EPYC, Intel Xeon).", "rev-vdW-DF2 single point of a molecule in our DFT code, with a search for lower electronic states, 3 runs (3 to 9 atoms): 24 to 48 s each on 8 vCPUs (AMD EPYC).", "RPBE single point of a molecule in our DFT code, with a search for lower electronic states, 3 runs (3 to 9 atoms): 12 to 41 s each on 8 vCPUs (AMD EPYC).", "HSE06-D3(BJ) single point of a molecule in our DFT code, with a search for lower electronic states (6 atoms): 26 s on 8 vCPUs (AMD EPYC).", "a run of our DFT code that needed more memory (6 atoms): 226 s on 8 vCPUs (Intel Xeon).", "ωB97M-V single point of a molecule in our DFT code, with a search for lower electronic states (6 atoms): 77 s on 16 vCPUs (AMD EPYC).", "r²SCAN+rVV10 single point of a molecule in our DFT code, with a search for lower electronic states (9 atoms): 129 s on 16 vCPUs (Intel Xeon).", "HSE06-D3(BJ) single point of a molecule in our DFT code, with a search for lower electronic states (9 atoms): 12 s on one H100.", "ωB97M-V single point of a molecule in our DFT code, with a search for lower electronic states (9 atoms): 33 s on one H100.", "HSE06-D3(BJ) single point of a molecule in our DFT code, with a search for lower electronic states (3 atoms): 18 s on one H200.", "ωB97M-V single point of a molecule in our DFT code, with a search for lower electronic states (3 atoms): 37 s on one H200.", "r²SCAN+rVV10 single point of the bulk crystal in our DFT code, with a search for lower electronic states (6 atoms): 10 s on 16 vCPUs (AMD EPYC).", "rev-vdW-DF2 single point of the bulk crystal in our DFT code, with a search for lower electronic states (6 atoms): 7 s on 16 vCPUs (AMD EPYC).", "RPBE single point of the bulk crystal in our DFT code, with a search for lower electronic states (6 atoms): 5 s on 16 vCPUs (AMD EPYC).", "HSE06-D3(BJ) single point of the bulk crystal in our DFT code, with a search for lower electronic states (6 atoms): 12 s on one H200."]}